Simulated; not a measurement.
{"formula": "Ti3Ni4Bi2Sb2", "space_group": "I-42m", "property": "electronic permittivity and Born charges", "method": {"name": "HSE06 perturbation theory, with the ions held, on the structure from r²SCAN", "program": "dft", "known_error": "In our tests of HSE06 on 19 crystals without moments, the electronic permittivity was typically 2% from the measured one, and at worst 35% too low."}, "notes": ["The indices and the reflectance, at normal incidence, hold well below the gap and above the vibrations, and the polarisability is by Clausius and Mossotti's relation. A single permittivity is a mean over directions, and the single index and the reflectance follow from the mean electronic permittivity. The principal indices are listed lowest first, and the birefringence is their spread.", "Tensors have x along a and y in the plane of a and b, and a Born tensor is that of the atom at its site's listed position, with a row for each direction of the field. An element's sites are numbered in the structure's order.", "The structure's stability wasn't tested in HSE06.", "The values leave out spin–orbit coupling."], "caution": "Some of these results are doubtful; see the notes after them.", "structure": {"cell": {"a": 5.929, "c": 11.845}, "sites": [["Ti", "2a", 0, 0, 0], ["Ti", "4d", 0, 0.5, 0.25], ["Ni", "8i", 0.2351, 0.2351, 0.134], ["Bi", "4c", 0, 0.5, 0], ["Sb", "4e", 0, 0, 0.2635]], "relaxed_in": "r²SCAN", "starting_structure": "a calculated one from the Open Quantum Materials Database"}, "values": {"electronic_permittivity": 20.5, "refractive_index": 4.52, "principal_refractive_indices": [4.509, 4.509, 4.551], "birefringence": 0.041, "reflectance_below_the_gap": 0.407, "electronic_polarisability_Å3_per_formula_unit": 43.1, "electronic_permittivity_tensor": [[20.3, 0, 0], [0, 20.3, 0], [0, 0, 20.7]], "born_charges_e": [{"site": "Ti1", "mean": 2.78, "tensor": [[3.02, 0, 0], [0, 3.02, 0], [0, 0, 2.32]]}, {"site": "Ti2", "mean": 2.76, "tensor": [[2.63, 0.57, 0], [-0.57, 2.63, 0], [0, 0, 3.02]]}, {"site": "Ni", "mean": -3.41, "tensor": [[-3.42, 0.4, -0.17], [0.4, -3.42, -0.17], [-0.61, -0.61, -3.39]]}, {"site": "Bi", "mean": 1.23, "tensor": [[1.71, 0, 0], [0, 1.06, 0], [0, 0, 0.93]]}, {"site": "Sb", "mean": 1.43, "tensor": [[1.31, -0.03, 0], [-0.03, 1.31, 0], [0, 0, 1.67]]}]}, "ground_state": {"method": "r²SCAN", "program": "dft", "energy_above_hull_meV_per_atom": 0, "magnetic_order": "none"}, "notes_on_the_results": {"notes": ["Where the gap without exact exchange is narrow or closed, as it is here, HSE06's electronic permittivity can be far off. In our test on PbS, as HSE06 relaxed it, it was 24% too low.", "The remaining notes are on the crystal's structure and ground state.", "Without spin–orbit coupling, a narrow gap in r²SCAN of a compound of Sb, Te, Hg or Tl can be too wide as well as too narrow."]}, "run_times": {"this_property": ["HSE06 single point (11 atoms, 36 k-points): 19 s on 16 vCPUs (AMD EPYC).", "HSE06 DFPT permittivity and Born charges with their ground state (11 atoms, 36 k-points, further k-points of its own for the field's response): 3.5 min on 16 vCPUs (AMD EPYC).", "Together these used 62 vCPU-minutes."]}}